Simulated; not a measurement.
{"formula": "AuSb", "space_group": "Cm", "property": "Mössbauer parameters", "of": {"nucleus": "197Au"}, "method": {"name": "r²SCAN", "program": "dft", "known_error": "Those of linear gold(I) were 11 to 38% too small, and those of square-planar gold(III) up to 1.9 mm/s off, most of all where the measured one is near zero."}, "notes": ["Spin–orbit coupling is left out, which can move the gradients at and beside Au and Sb. In our tests it moved some heavy elements' by next to nothing, and Bi's in Bi₂Se₃ by over half.", "The line was fitted to shifts from −1.47 to +2.45 mm/s, so one outside that range may be further off."], "caution": "Some of these results are doubtful; see the notes after them.", "structure": {"cell": {"a": 12.206, "b": 4.01, "c": 6.98, "beta": 124.41}, "sites": [["Au", "2a", 0, 0, 0], ["Au", "2a", 0.1712, 0, 0.5002], ["Au", "2a", 0.5016, 0, 0.4867], ["Sb", "2a", 0.3512, 0, 0.0105], ["Sb", "2a", 0.6419, 0, 0.9673], ["Sb", "2a", 0.8279, 0, 0.4884]], "relaxed_in": "r²SCAN", "starting_structure": "a calculated one from the Alexandria database"}, "values": {"sites": {"Au1": {"isomer_shift_mm_per_s": null, "quadrupole_splitting_mm_per_s": 1.59, "Vzz_1e21_V_per_m2": 15.0, "asymmetry": 0.11, "Vzz_axis": "along its bonds to Au and Sb"}, "Au2": {"isomer_shift_mm_per_s": null, "quadrupole_splitting_mm_per_s": 0.28, "Vzz_1e21_V_per_m2": 2.62, "asymmetry": 0.22, "Vzz_axis": "at 76° to its shortest bond (to Sb)"}, "Au3": {"isomer_shift_mm_per_s": null, "quadrupole_splitting_mm_per_s": -1.06, "Vzz_1e21_V_per_m2": -9.92, "asymmetry": 0.12, "Vzz_axis": "towards a neighbouring Sb"}}}, "ground_state": {"method": "r²SCAN", "program": "dft", "energy_above_hull_meV_per_atom": 39, "magnetic_order": "none"}, "notes_on_the_results": {"notes": ["The parameters are for atoms at rest. Velocities are for the γ ray of 77.3 keV. The splitting has the sign of eQVzz, for the ground level's tabulated quadrupole moment Q of +547 mb (Stone, IAEA, INDC(NDS)-0833, 2021). A site's number counts its element's sites in the structure's order.", "At Au1 the isomer shift comes out as +3.70 mm/s.", "At Au2 the isomer shift comes out as +2.78 mm/s.", "At Au2, a coarser mesh of k-points changes the quadrupole splitting by 0.03 mm/s.", "At Au3 the isomer shift comes out as +3.11 mm/s.", "By Löwdin's projections in the DFT code, Au1's d orbitals hold 9.60 electrons, and dxy + dx²−y² − (dxz + dyz)/2 − dz² is −0.09, with z along the axis of Vzz; Au2's d orbitals hold 9.69 electrons, and dxy + dx²−y² − (dxz + dyz)/2 − dz² is −0.03, with z along the axis of Vzz; Au3's d orbitals hold 9.66 electrons, and dxy + dx²−y² − (dxz + dyz)/2 − dz² is +0.06, with z along the axis of Vzz. These counts move charge from anions to cations, so they compare only between sites with like neighbours, and to about 0.03 electron. A positive imbalance makes Vzz more positive, but uneven p orbitals, which aren't counted, often outweigh it.", "The isomer shift is against a source in Pt, from the density at the nucleus by a straight line that is fitted to the measured shifts of 12 sites. It misses those by nearly a fifth of their range, so the shift isn't given as a value.", "The remaining notes are on the crystal's structure and ground state.", "Another structure of this formula, one from Alexandria in space group Fm-3m, lies 12 meV per atom below the crystal."]}, "run_times": {"this_property": ["r²SCAN single point with electric field gradients (6 atoms, 2,800 k-points): 45 s on 16 vCPUs (Intel Xeon).", "r²SCAN single point with electric field gradients on a coarser k-mesh as a check (6 atoms, 1,536 k-points): 3.6 min on 4 vCPUs (Intel Xeon).", "r²SCAN single point (6 atoms, 576 k-points): 91 s on 4 vCPUs (Intel Xeon).", "Together these used 33 vCPU-minutes."]}}